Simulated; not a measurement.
{"formula": "CoFe2O4", "space_group": "Imma", "property": "relaxed structure and ground state", "method": {"name": "PBE+U (U = 3.32 eV on Co and 3.5 eV on Fe)", "program": "dft", "in_general": "The crystal is relaxed with density functional theory in a plane-wave PAW code, using PBE+U, with spin. That is PBE, a GGA functional, with Dudarev's U of 2.4 eV on V, 2.8 eV on Cr, 3.9 eV on Mn, 3.5 eV on Fe, 3.32 eV on Co, 6.2 eV on Ni, 4.38 eV on Mo and 6.2 eV on W. DFT starts from a learned potential's guess (PET-MAD or PET-OMat) where that lies near the starting structure, and from the starting structure too where the guess goes far. A few collinear magnetic orders are tried wherever a moment survives, and the relaxation keeps the starting symmetry unless such an order, or an order of the orbitals, lowers it. All this is at 0 K, for perfectly ordered crystals, without zero-point energy, spin–orbit coupling or long-range dispersion forces. Each U acts on the metal's d orbitals, made orthogonal to its neighbours' orbitals. The values are those that Wang et al. use (2021, Sci. Rep. 11, 15496), but we refitted V's, Cr's and Fe's to measured enthalpies, since theirs act on other orbitals and are too strong on these. With a U the d electrons can settle in several states, so the DFT code searches for the lowest within the cell. Where its orbitals have less symmetry than the crystal, the atoms are free to follow.", "caveats": ["The reference energies of O₂, F₂, Cl₂ and each metal with a U, and most values of U, were fitted to measured formation enthalpies, which may have included this crystal's.", "The real crystal is a cubic spinel that is mostly inverse, with Co and Fe mixed on the octahedral sites. This is an ordered model of the wholly inverse one, in Imma, whose a and b axes lie at 45° to the cube's."]}, "caution": "Some of these results are doubtful; see the notes after them.", "values": {"volume_Å3_per_atom": 10.9, "density_g_per_cm3": 5.11, "formation_energy_eV_per_atom": -1.565, "band_gap_eV": 1.15, "least_direct_gap_eV": 1.4, "magnetic_order": "ferrimagnetic", "net_spin_moment_μB_per_formula_unit": 3.0, "largest_atomic_spin_moment_μB": 3.87}, "structure": {"cell": {"a": 6.011, "b": 5.962, "c": 8.512}, "sites": [["Co", "4a", 0, 0, 0], ["Fe", "4c", 0.25, 0.25, 0.25], ["Fe", "4e", 0, 0.25, 0.6195], ["O", "8h", 0, 0.0143, 0.2506], ["O", "8i", 0.2435, 0.25, 0.011]], "relaxed_in": "PBE+U (U = 3.32 eV on Co and 3.5 eV on Fe)", "starting_structure": "a guess, made by putting its elements into the structure of NiFe2O4 from the Materials Project", "before_relaxation": {"space_group": "Imma", "cell": {"a": 5.936, "b": 5.939, "c": 8.341}, "sites": [["Co", "4a", 0, 0, 0], ["Fe", "4c", 0.25, 0.25, 0.25], ["Fe", "4e", 0, 0.25, 0.6225], ["O", "8h", 0, 0.0135, 0.2477], ["O", "8i", 0.2404, 0.25, 0.0084]]}}, "notes_on_the_results": {"notes": ["Relaxed CoFe₂O₄: space group Imma, 14 atoms in the primitive cell, 10.90 Å³ per atom, 5.11 g/cm³", "Neighbours: Co has 6 O (4 at 2.09 and 2 at 2.13 Å) [CoO₆ octahedron, angles 86 to 94°]. Fe1 has 6 O (2 at 2.04 and 4 at 2.06 Å) [FeO₆ octahedron, angles 86 to 94°]. Fe2 has 4 O (2 at 1.90 and 2 at 1.92 Å) [FeO₄ tetrahedron]. O1 has 3 Fe (1 at 1.92 and 2 at 2.06 Å) and 1 Co at 2.13 Å. O2 has 2 Fe at 1.90 and 2.04 Å and 2 Co at 2.09 Å. The shortest Co–Co distance is 2.98 Å, Co–Fe 3.00 Å and Fe–Fe 3.01 Å.", "Formation energy: −1.565 eV per atom, from Co's fitted energy, Fe's fitted energy and O₂'s fitted energy.", "Magnetism: ferrimagnetic, with a net moment of 3.00 μB per formula unit (μ₀M = 0.458 T). Spins are parallel out to 3.01 Å, and opposed in all of the Fe1–Fe2 pairs at 3.49 Å and in all of the Co–Fe2 pairs at 3.51 Å. The moments within atomic spheres, whose radii are about 0.4 of each atom's shortest bond and so grow with it, are Co 2.51, Fe1 3.87, Fe2 −3.62, O1 0.09 μB.", "This is the lowest state found from 19 collinear starts. On the structure relaxed from parallel spins, rougher runs with fewer k-points give the states these energies in meV per Co or Fe atom, by the share of pairs that are opposed: this order (none of Co–Co at 3.01 Å, none of Co–Fe1 at 3.03 Å, all of Fe1–Fe2 at 3.51 Å and all of Co–Fe2 at 3.59 Å), −240; all of Co–Co at 3.01 Å, half of Co–Fe1 at 3.03 Å, all of Fe1–Fe2 at 3.51 Å and half of Co–Fe2 at 3.59 Å, −198; none of Co–Co at 3.01 Å, half of Co–Fe1 at 3.03 Å, half of Fe1–Fe2 at 3.51 Å and all of Co–Fe2 at 3.59 Å, −168; Co opposed to Fe (none of Co–Co at 3.01 Å, all of Co–Fe1 at 3.03 Å, none of Fe1–Fe2 at 3.51 Å and all of Co–Fe2 at 3.59 Å), −86; parallel, 0. With each relaxed and with the full k-points, this state lies 249 meV per Co or Fe atom below parallel spins. The list leaves out further states, from −152 up.", "Occupations of the d shells' natural orbitals, out of 1 for each spin, with U = 3.32 eV on Co and 3.5 eV on Fe: Co, majority 1.00 × 2, 0.99, 0.98 × 2 and minority 0.99, 0.98, 0.17, 0.15, 0.05; Fe1, majority 1.00 × 3, 0.99 × 2 and minority 0.30 × 2, 0.11, 0.10, 0.08; Fe2, majority 1.00 × 2, 0.99 × 3 and minority 0.24, 0.23, 0.22, 0.15 × 2.", "These electrons may settle in several states, and this is the lowest that a search found in this cell.", "Band gap (PBE+U): 1.15 eV, from the top of the valence bands at Γ in the majority spin to the bottom of the conduction bands at Γ in the other. The least direct gap within one spin is 1.40 eV, at the zone-boundary point k = (0, 0, 1). Here k is in the reciprocal axes of the conventional cell."]}, "run_times": {"this_calculation": ["The learned potential PET-OMat, first guess at the structure, which DFT may not use (14 atoms): 10 s on 4 vCPUs (Intel Xeon).", "PBE+U single point, 26 runs (spin-polarised): from 5 s (14 atoms, 45 k-points, light settings) to 33 s (28 atoms, 36 k-points, light settings) on 4 vCPUs, summing to 6.0 min.", "PBE+U search for the lowest filling of the orbitals, 2 runs (14 atoms, 16 k-points, spin-polarised, light settings): 5 to 38 s each on 4 vCPUs (AMD EPYC).", "PBE+U relaxation (14 atoms, 5×5×5 k-mesh, spin-polarised, 6 steps): 13 s on 16 vCPUs (AMD EPYC).", "PBE+U relaxation (14 atoms, 4×4×4 k-mesh, spin-polarised, 5 steps): 16 s on 4 vCPUs (AMD EPYC).", "PBE+U single point (14 atoms, 4×4×4 k-mesh, light settings): 5 s on 4 vCPUs (AMD EPYC).", "PBE+U single point with band energies (14 atoms, 288 k-points, bands at 93 k-points, spin-polarised): 9 s on 16 vCPUs (AMD EPYC).", "PBE+U single point with band energies (14 atoms, 288 k-points, bands at 16 k-points, spin-polarised): 29 s on 4 vCPUs (Intel Xeon).", "Together these used 37 vCPU-minutes."]}}